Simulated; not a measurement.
{"formula": "SrVO2(PO4)", "space_group": "P2_1/c", "property": "surface energy and band edges", "of": {"face": "(0 1 0)", "termination": "O, with Sr at 0.29 Å, O at 0.54 Å and O at 0.80 Å beneath it as cut"}, "method": {"name": "r²SCAN on a slab, with HSE06 for the band edges that are marked so", "program": "dft", "known_error": "In our tests on ten faces, ionisation energies were on average 0.4 eV off in HSE06 and 0.8 in r²SCAN, and up to 1.1 and 1.7 too low (MgO), and seven faces' affinities 0.3 and 0.4 eV off on average, and up to 0.9 and 1.2; the surface energy is untested."}, "notes": ["The band edges are the crystal's own, and leave out the face's states in the gap.", "The cut breaks 12.9 Sr–O (2.53 to 3.01 Å) and 4.3 V–O (2.16 Å) bonds per nm², besides 4.3 Sr–O (3.24 Å) contacts, for the two new faces together.", "The slab is bare and stoichiometric. A learned potential (PET-OMat) chose its cut and starting positions, from which r²SCAN relaxed it, with its middle held. A reconstruction may have been missed.", "The remaining notes are on the crystal's structure and ground state.", "In our tests on thirteen oxides of pentavalent V, the gap in r²SCAN was from 13% narrower than the measured one to 30% wider, and more often wider."], "values": {"surface_energy_J_per_m2": 0.59, "ionisation_energy_eV": 6.93, "electron_affinity_eV": 4.15, "ionisation_energy_hse06_eV": 7.79, "electron_affinity_hse06_eV": 3.71, "gap_at_face_eV": 2.33, "filled_surface_states_above_valence_top_eV": 0.45, "tensile_surface_stress_averaged_over_directions_N_per_m": 0.4, "outer_atoms_move_out_from_slab_middle_A": {"O": -0.18}}, "structure": {"cell": {"a": 5.492, "b": 9.799, "c": 8.493, "beta": 91.08}, "sites": [["Sr", "4e", 0.1468, 0.1875, 0.425], ["V", "4e", 0.338, 0.59, 0.4116], ["P", "4e", 0.3362, 0.608, 0.7851], ["O", "4e", 0.0819, 0.6349, 0.3293], ["O", "4e", 0.1185, 0.5781, 0.8851], ["O", "4e", 0.257, 0.6617, 0.6182], ["O", "4e", 0.3106, 0.0735, 0.9672], ["O", "4e", 0.4739, 0.0311, 0.2702], ["O", "4e", 0.4924, 0.2169, 0.6411]], "relaxed_in": "r²SCAN", "starting_structure": "a measured one from the Crystallography Open Database", "slab": {"atoms": 108, "thickness_A": 29.4, "surface_cell": {"a": 5.49, "b": 8.49, "gamma": 91.1}}}, "ground_state": {"method": "r²SCAN", "program": "dft", "energy_above_hull_meV_per_atom": 0, "magnetic_order": "none"}, "run_times": {"this_property": ["The learned potential PET-OMat, first guess at the structure, which DFT may not use (36 atoms): 15 s on 4 vCPUs (AMD EPYC).", "The learned potential PET-OMat, screening and relaxations of candidate slabs, 5 runs: from 2.2 min (at most 128 atoms, 1 face) to 24 min (at most 128 atoms, 12 faces) on 16 vCPUs (AMD EPYC), summing to 43 min.", "r²SCAN relaxation in a fixed cell, 6 runs (cell with vacuum): from 31 s (72 atoms, 6 k-points, 8 steps) to 70 s (108 atoms, 6 k-points, 7 steps) on 16 vCPUs (AMD EPYC), summing to 5.2 min.", "r²SCAN single point, 12 runs: from 10 s (36 atoms, 36 k-points) to 64 s (108 atoms, 12 k-points, cell with vacuum) on 16 vCPUs (AMD EPYC), summing to 5.5 min.", "r²SCAN single point with band energies, 3 runs (108 atoms, cell with vacuum): from 78 s (9 k-points, bands at 14 k-points) to 3.1 min (12 k-points, bands at 29 k-points) on 16 vCPUs, summing to 6.3 min.", "r²SCAN single point with band energies, 2 runs (36 atoms, bands at 1 k-point): 24 s (24 k-points) and 24 s (16 k-points) on 4 vCPUs (AMD EPYC).", "HSE06 single point, 4 runs: from 38 s (36 atoms, 24 k-points) to 2.2 min (72 atoms, 6 k-points, cell with vacuum) on 16 vCPUs (AMD EPYC), summing to 6.3 min.", "Together these used 18 vCPU-hours.", "These runs were for 3 cuts of its faces together."]}}